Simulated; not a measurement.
{"formula": "ScAgIn2", "space_group": "P4/mmm", "property": "plasma frequency and Fermi velocity", "method": {"name": "r²SCAN", "program": "The DFT code and BoltzTraP2 26.3.1", "known_error": "In our tests on 28 metals, its plasma frequencies missed the measured ones by 13% in the median and were mostly too high, most of all in the magnets Fe and FeSn, at 1.7 and 2.6 times the measured."}, "notes": ["BoltzTraP2 interpolated the bands from 231 irreducible k-points. The sums over the Fermi surface are at 300 K, without spin–orbit coupling. The plasma frequency is Drude's, unscreened. All electrons are taken to have one mean free path λ, which isn't calculated. Correlations that make electrons heavier are left out."], "values": {"plasma_frequency_eV": 5.8, "rms_fermi_velocity_1e5_m_per_s": 7.0, "resistivity_times_mean_free_path_1e-16_ohm_m2": 10.9, "lowest_plasma_frequency_eV": 5.52, "highest_plasma_frequency_eV": 5.94, "resistivity_times_mean_free_path_along_best_axis_1e-16_ohm_m2": 10.3, "resistivity_times_mean_free_path_along_worst_axis_1e-16_ohm_m2": 12.3}, "structure": {"cell": {"a": 4.415, "c": 4.309}, "sites": [["Sc", "1a", 0, 0, 0], ["Ag", "1c", 0.5, 0.5, 0], ["In", "2e", 0, 0.5, 0.5]], "relaxed_in": "r²SCAN", "starting_structure": "a calculated one from the Alexandria database"}, "ground_state": {"method": "r²SCAN", "program": "dft", "energy_above_hull_meV_per_atom": 29, "magnetic_order": "none"}, "notes_on_the_results": {"notes": ["The plasma frequency is 5.94 eV in the ab plane and 5.52 along c, with a root mean square of 5.80. On their own k-mesh, these sums have 0.55 states per eV and atom at the Fermi level.", "The resistivity times λ is 10.3 × 10⁻¹⁶ Ω m² in the ab plane and 12.3 along c, with a harmonic mean of 10.9."]}, "run_times": {"this_property": ["r²SCAN single point with band energies, 3 runs (4 atoms, 588 k-points): from 9 s (bands at 100 k-points) to 13 s (bands at 320 k-points) on 4 vCPUs (AMD EPYC), summing to 33 s.", "BoltzTraP2, band interpolation and Boltzmann transport, 2 runs (4 atoms, 5 bands): 11 s (231 irreducible k-points) and 12 s (100 irreducible k-points) on 4 vCPUs (AMD EPYC).", "Together these used 3.7 vCPU-minutes."]}}